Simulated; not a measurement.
{"formula": "BaTiSe3", "space_group": "Cmc2_1", "property": "plasma frequency and Fermi velocity", "method": {"name": "r²SCAN+rVV10", "program": "The DFT code and BoltzTraP2 26.3.1", "known_error": "In our tests on 28 metals, its plasma frequencies missed the measured ones by 13% in the median and were mostly too high, most of all in the magnets Fe and FeSn, at 1.7 and 2.6 times the measured."}, "notes": ["BoltzTraP2 interpolated the bands from 14158 irreducible k-points. The sums over the Fermi surface are at 300 K, without spin–orbit coupling. The plasma frequency is Drude's, unscreened. All electrons are taken to have one mean free path λ, which isn't calculated. Correlations that make electrons heavier are left out."], "caution": "Some of these results are doubtful; see the notes after them.", "structure": {"cell": {"a": 7.041, "b": 12.197, "c": 6.011}, "sites": [["Ba", "4a", 0, 0.1627, 0], ["Ti", "4a", 0, 0.4764, 0.238], ["Se", "4a", 0, 0.332, 0.5171], ["Se", "8b", 0.2477, 0.0865, 0.4908]], "relaxed_in": "r²SCAN+rVV10", "starting_structure": "a calculated one from the Open Quantum Materials Database"}, "values": {"plasma_frequency_eV": 0.63, "rms_fermi_velocity_1e5_m_per_s": 2.76, "resistivity_times_mean_free_path_1e-16_ohm_m2": 357, "lowest_plasma_frequency_eV": 0.56, "highest_plasma_frequency_eV": 0.74, "resistivity_times_mean_free_path_along_best_axis_1e-16_ohm_m2": 268, "resistivity_times_mean_free_path_along_worst_axis_1e-16_ohm_m2": 435}, "ground_state": {"method": "r²SCAN+rVV10", "program": "dft", "energy_above_hull_meV_per_atom": 0, "magnetic_order": "none"}, "notes_on_the_results": {"notes": ["The plasma frequency is 0.74 eV along c, 0.57 along a and 0.56 along b, with a root mean square of 0.63. On their own k-mesh, these sums have 0.052 states per eV and atom at the Fermi level.", "The resistivity times λ is 268 × 10⁻¹⁶ Ω m² along c, 423 along a and 435 along b, with a harmonic mean of 357.", "In this method it has few carriers, whose number rests on a slight overlap of the bands, so these figures are only rough.", "The remaining notes are on the crystal's structure and ground state.", "The ground state's bands, in r²SCAN+rVV10, touch or overlap only slightly, and that functional can close a real gap."]}, "run_times": {"this_property": ["r²SCAN+rVV10 single point with band energies, 24 runs (10 atoms, 200 k-points): from 19 s (bands at 60 k-points) to 2.4 min (bands at 1,770 k-points) on 16 vCPUs, summing to 28 min.", "BoltzTraP2, band interpolation and Boltzmann transport, 5 runs (10 atoms, 4 bands): from 2 s (60 irreducible k-points) to 30 s (2,508 irreducible k-points) on 4 vCPUs (AMD EPYC), summing to 41 s.", "BoltzTraP2, band interpolation and Boltzmann transport, 2 runs (10 atoms, 4 bands): 2.1 min (6,693 irreducible k-points) and 13 min (14,158 irreducible k-points) on 32 vCPUs (Intel Xeon).", "Together these used 16 vCPU-hours."]}}